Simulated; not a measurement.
{"material": "amorphous SiO₂/largely crystalline HfO₂ with an oxide layer of 50% Ba and 50% Ta", "family": "dipole layers between amorphous silica and largely crystalline hafnia", "design": {"dopant": "Ta", "codopant": "Ba", "share": 50}, "added_cations_1e14_per_cm2": {"Ba": 3.63, "Ta": 3.63}, "method": "Learned potentials made this structure. NEP89 quenched the two films, and PET-MAD relaxed them, and then, with every mass set to 25 u, melted the middle of the stack at 5000 K, held it at 3200 K for 4.5 ps, cooled it to 1400 K in 9 ps and then to 100 K, and relaxed it. r²SCAN at 500 eV (PAW, Γ point, dipole correction) then relaxed it for up to 12 steps, towards 0.12 eV/Å. Atoms tagged 0 stayed where the potentials put them, and those tagged 2 moved as one body. The undoped stacks' and crystalline oxides' values were calculated beforehand in the DFT code, with the same PAW files. A threshold shift is the vacuum step of a blank, which is the same stack with a layer of HfO₂, less this stack's.", "check_against_measurements": "This method missed its check: for six elements, differences between mean shifts were 0.32 V off, where 0.25 was allowed and predicting no change gives 0.44. That supports a large change's direction, and not its size. The other quantities are unchecked. No measured shift was compared for Ba.", "limits": "There is no silicon channel, gate metal or fixed charge, and the layer was put at the interface by hand. The potentials have no explicit long-range electrostatics. PET-MAD's energies favour large dipoles more than r²SCAN's do, so it probably exaggerates differences between layers. The slab's free faces can set its gap. The melt's height is fixed by an assumed volume for each oxide, which the added thickness mostly repeats.", "note": "This is one small glass. Its step scatters from glass to glass by 0.6 to 1.2 V, depending on the layer, so only the mean of many is a prediction. A state's shares are as the DFT code divides it among the atoms, and another division would give other shares.", "zero_of_the_shifts": "The blank only adds HfO₂ to HfO₂, which should shift nothing, yet its vacuum step lies 0.26 ± 0.05 V from that of the stack with no layer, for an unknown cause. So the zero of these shifts is unsure by about that much, and those from the blank were mostly more negative than the measured ones.", "threshold_shift_of_all_cells_V": {"mean": -0.731, "standard_error": 0.082, "cells": 128, "mean_from_the_stack_with_no_layer": -0.466}, "r2SCAN": {"vacuum_step_hafnia_less_silica_eV": -1.214, "slab_gap_eV": 3.858, "highest_filled_state_shares": {"O": 0.94, "Si": 0.04, "Hf": 0.0, "Ba": 0.02, "Ta": 0.0}, "lowest_empty_state_shares": {"O": 0.37, "Si": 0.01, "Hf": 0.04, "Ba": 0.01, "Ta": 0.58}, "threshold_shift_V": -0.481, "largest_force_left_eV_per_angstrom": 0.111, "dopants": {"Ba": {"effective_coordination_number": 4.57, "oxygen_bond_angstrom": 2.663, "share_of_its_oxygens_on_Si": 0.47, "share_of_its_oxygens_on_Hf": 0.41}, "Ta": {"effective_coordination_number": 4.94, "oxygen_bond_angstrom": 1.941, "share_of_its_oxygens_on_Si": 0.25, "share_of_its_oxygens_on_Hf": 0.55}}, "Si_O_Si_bridges": 43, "oxygens_on_one_Si": 10, "O_O_bonds": 0}, "structure_from_the_learned_potentials": {"cell_angstrom": [10.5, 10.5, 30.0], "elements": "O O O O O Si Si O O O O O O O Si O O Si O O O Si Si Si Si O O Si O O O Si O Si O O O O O O O Si O O O Si O Si O O Si Si O O Si O Si O O Si Si O O O Si O Si O O Si O Si O O O O Hf Hf O Hf Hf O O O O O O O O Hf O O Hf Hf O Hf O Hf Hf O O O Hf O Hf Hf O Hf O Hf O O O O Hf O Hf Hf O Hf O Hf O Hf O O O O O O O O O O O O O O O Hf Hf Hf O O Ba O O Ta Ba Ta O O Ba O O O O O O Ba Ta Ta O O O O", "tags": "0001000011000001111000010111010011111001001001101011111011010011100111102112122122111112222121222111112112221121221212221112111222121122212121121111111111111111111111", "positions_angstrom": [[8.595, 2.858, 5.399], [7.49, 2.323, 7.709], [4.572, 2.184, 7.993], [4.504, 6.362, 12.213], [8.938, 7.068, 8.65], [7.246, 3.088, 6.3], [4.482, 1.883, 6.404], [7.182, 4.684, 6.582], [7.63, 3.215, 11.772], [2.84, 2.394, 10.104], [0.291, 10.341, 8.063], [3.583, 8.041, 5.947], [9.866, 8.601, 6.357], [5.073, 6.066, 6.511], [10.054, 2.414, 6.001], [6.951, 0.422, 11.525], [1.941, 5.389, 12.205], [4.232, 1.865, 9.584], [3.951, 3.873, 12.553], [5.875, 2.416, 5.72], [7.478, 7.368, 6.549], [3.532, 6.531, 6.551], [8.811, 2.454, 8.631], [4.23, 7.998, 12.056], [6.568, 6.095, 7.086], [8.81, 3.79, 9.517], [0.342, 7.367, 11.697], [4.291, 2.744, 13.681], [2.935, 6.519, 8.072], [3.467, 5.056, 10.128], [10.207, 0.818, 5.663], [3.209, 9.513, 6.534], [3.086, 1.704, 13.737], [0.591, 8.977, 11.426], [0.365, 9.705, 12.875], [1.857, 9.588, 10.576], [9.047, 1.171, 9.58], [2.65, 5.409, 5.737], [6.499, 6.269, 8.706], [5.557, 2.392, 10.436], [4.184, 0.282, 6.159], [2.167, 3.931, 6.278], [0.958, 5.679, 9.754], [8.343, 9.506, 8.176], [10.048, 2.59, 7.611], [7.626, 6.92, 9.704], [7.518, 10.02, 17.572], [9.527, 10.202, 9.073], [7.818, 5.809, 10.9], [0.786, 3.398, 5.575], [3.526, 5.167, 11.735], [6.944, 9.391, 16.14], [9.868, 9.406, 10.427], [4.249, 0.246, 9.921], [0.634, 5.811, 11.328], [2.064, 4.099, 7.913], [3.298, 9.465, 9.737], [5.628, 8.747, 12.464], [1.741, 9.798, 5.939], [8.502, 4.329, 10.986], [8.673, 8.107, 7.381], [3.147, 9.31, 8.137], [9.941, 4.734, 11.716], [2.981, 8.404, 12.913], [7.001, 9.297, 11.805], [3.262, 2.797, 5.874], [2.335, 5.307, 8.983], [7.264, 8.308, 10.49], [5.792, 7.572, 18.095], [6.466, 1.99, 11.711], [8.171, 9.087, 12.928], [0.245, 10.005, 6.473], [4.009, 2.729, 24.534], [5.079, 6.312, 20.901], [7.641, 0.118, 15.213], [1.567, 2.728, 24.595], [9.186, 0.926, 20.497], [2.717, 4.477, 24.169], [9.217, 7.977, 22.581], [1.104, 2.699, 18.954], [0.128, 6.227, 23.071], [9.258, 9.732, 24.531], [3.966, 6.576, 16.055], [2.446, 6.33, 20.843], [10.096, 6.152, 20.87], [5.293, 9.443, 20.972], [5.692, 0.899, 19.297], [9.257, 2.732, 24.533], [6.816, 2.73, 24.588], [2.716, 0.977, 24.168], [6.497, 0.98, 22.77], [10.433, 9.886, 20.97], [7.963, 4.479, 24.162], [3.644, 7.982, 20.486], [1.567, 9.726, 24.594], [0.13, 2.729, 23.065], [9.219, 0.986, 22.577], [4.606, 4.798, 16.61], [3.887, 0.569, 20.345], [9.03, 5.77, 16.78], [1.349, 5.733, 17.072], [0.293, 7.854, 19.022], [2.716, 7.976, 24.171], [6.427, 5.254, 16.38], [9.073, 4.362, 20.407], [5.378, 6.23, 23.061], [6.492, 4.48, 22.771], [7.963, 7.978, 24.163], [4.821, 4.193, 18.542], [6.304, 2.818, 19.219], [3.969, 0.98, 22.583], [2.661, 9.624, 20.87], [6.816, 6.23, 24.586], [4.01, 9.732, 24.54], [9.468, 8.161, 20.411], [3.968, 7.983, 22.584], [1.264, 6.154, 19.112], [7.966, 0.98, 24.16], [1.245, 0.978, 22.779], [0.132, 9.727, 23.064], [7.889, 2.584, 20.474], [7.428, 6.356, 17.825], [4.919, 2.891, 20.856], [5.379, 2.729, 23.062], [7.974, 9.908, 20.35], [3.137, 7.066, 18.608], [2.245, 4.204, 19.521], [1.243, 4.48, 22.783], [1.569, 6.227, 24.601], [4.012, 6.23, 24.537], [7.893, 7.657, 19.328], [6.817, 9.73, 24.589], [10.467, 2.702, 20.826], [9.767, 1.309, 18.476], [9.214, 4.485, 22.578], [3.965, 4.483, 22.581], [9.258, 6.229, 24.542], [10.114, 0.26, 15.619], [1.245, 7.974, 22.782], [6.398, 9.326, 19.199], [5.378, 9.73, 23.065], [3.922, 4.742, 20.485], [0.054, 5.054, 14.696], [6.494, 7.98, 22.772], [7.931, 6.034, 14.317], [1.219, 3.021, 17.003], [7.181, 2.206, 17.502], [4.011, 8.197, 17.192], [2.446, 0.895, 16.075], [10.478, 4.558, 16.448], [10.273, 4.454, 18.799], [9.323, 1.485, 13.13], [1.332, 1.967, 11.918], [5.314, 9.378, 16.16], [4.021, 8.2, 10.432], [9.274, 2.886, 16.117], [4.414, 3.447, 15.165], [5.714, 2.122, 13.148], [4.207, 9.404, 18.781], [1.721, 7.183, 14.664], [8.689, 1.31, 16.84], [9.285, 10.427, 13.918], [7.571, 7.921, 15.95], [2.577, 1.412, 19.101], [7.488, 4.814, 19.223], [2.524, 8.918, 16.407]]}, "structure_after_r2SCAN": {"cell_angstrom": [10.5, 10.5, 30.0], "elements": "O O O O O Si Si O O O O O O O Si O O Si O O O Si Si Si Si O O Si O O O Si O Si O O O O O O O Si O O O Si O Si O O Si Si O O Si O Si O O Si Si O O O Si O Si O O Si O Si O O O O Hf Hf O Hf Hf O O O O O O O O Hf O O Hf Hf O Hf O Hf Hf O O O Hf O Hf Hf O Hf O Hf O O O O Hf O Hf Hf O Hf O Hf O Hf O O O O O O O O O O O O O O O Hf Hf Hf O O Ba O O Ta Ba Ta O O Ba O O O O O O Ba Ta Ta O O O O", "tags": "0001000011000001111000010111010011111001001001101011111011010011100111102112122122111112222121222111112112221121221212221112111222121122212121121111111111111111111111", "positions_angstrom": [[8.595, 2.858, 5.399], [7.49, 2.323, 7.709], [4.572, 2.184, 7.993], [4.586, 6.329, 12.146], [8.938, 7.068, 8.65], [7.246, 3.088, 6.3], [4.482, 1.883, 6.404], [7.182, 4.684, 6.582], [7.701, 3.198, 11.711], [2.88, 2.36, 10.142], [0.291, 10.341, 8.063], [3.583, 8.041, 5.947], [9.866, 8.601, 6.357], [5.073, 6.066, 6.511], [10.054, 2.414, 6.001], [7.007, 0.396, 11.459], [2.002, 5.378, 12.168], [4.261, 1.846, 9.584], [4.015, 3.852, 12.516], [5.875, 2.416, 5.72], [7.478, 7.368, 6.549], [3.532, 6.531, 6.551], [8.811, 2.454, 8.631], [4.303, 7.96, 12.027], [6.568, 6.095, 7.086], [8.847, 3.822, 9.465], [0.369, 7.337, 11.675], [4.407, 2.704, 13.596], [2.935, 6.519, 8.072], [3.486, 5.03, 10.096], [10.207, 0.818, 5.663], [3.209, 9.513, 6.534], [3.257, 1.616, 13.686], [0.652, 8.933, 11.346], [0.49, 9.658, 12.787], [1.913, 9.509, 10.507], [9.041, 1.171, 9.578], [2.65, 5.409, 5.737], [6.499, 6.269, 8.706], [5.612, 2.381, 10.393], [4.184, 0.282, 6.159], [2.167, 3.931, 6.278], [0.961, 5.669, 9.744], [8.343, 9.506, 8.176], [10.048, 2.59, 7.611], [7.631, 6.91, 9.689], [7.889, 9.77, 17.321], [9.527, 10.202, 9.073], [7.861, 5.806, 10.883], [0.786, 3.398, 5.575], [3.582, 5.15, 11.7], [7.251, 9.2, 15.888], [9.901, 9.374, 10.392], [4.31, 0.226, 9.903], [0.68, 5.791, 11.323], [2.064, 4.099, 7.913], [3.365, 9.442, 9.722], [5.674, 8.752, 12.444], [1.741, 9.798, 5.939], [8.549, 4.331, 10.938], [8.673, 8.107, 7.381], [3.147, 9.31, 8.137], [9.973, 4.726, 11.702], [3.046, 8.338, 12.884], [7.032, 9.272, 11.741], [3.262, 2.797, 5.874], [2.335, 5.307, 8.983], [7.24, 8.298, 10.422], [6.168, 7.351, 17.812], [6.548, 1.964, 11.638], [8.268, 9.016, 12.764], [0.245, 10.005, 6.473], [4.42, 2.444, 24.268], [5.466, 6.025, 20.632], [7.776, 0.016, 15.0], [1.978, 2.444, 24.328], [9.562, 0.64, 20.254], [3.128, 4.193, 23.903], [9.628, 7.693, 22.314], [1.473, 2.404, 18.688], [0.539, 5.942, 22.804], [9.668, 9.448, 24.264], [4.231, 6.474, 15.707], [2.822, 6.067, 20.574], [10.496, 5.864, 20.582], [5.698, 9.176, 20.718], [6.047, 0.629, 19.014], [9.668, 2.447, 24.267], [7.226, 2.445, 24.321], [3.126, 0.693, 23.902], [6.907, 0.696, 22.503], [10.824, 9.601, 20.692], [8.374, 4.195, 23.895], [4.041, 7.702, 20.234], [1.978, 9.441, 24.327], [0.541, 2.445, 22.798], [9.63, 0.701, 22.31], [4.789, 4.731, 16.474], [4.277, 0.291, 20.119], [9.368, 5.5, 16.54], [1.747, 5.428, 16.834], [0.674, 7.558, 18.717], [3.127, 7.692, 23.904], [6.635, 5.09, 16.185], [9.459, 4.06, 20.155], [5.789, 5.945, 22.794], [6.903, 4.196, 22.504], [8.374, 7.694, 23.896], [5.168, 3.948, 18.329], [6.664, 2.559, 18.967], [4.38, 0.696, 22.316], [3.057, 9.344, 20.647], [7.227, 5.946, 24.32], [4.42, 9.448, 24.274], [9.869, 7.882, 20.125], [4.378, 7.699, 22.317], [1.63, 5.848, 18.871], [8.377, 0.696, 23.894], [1.656, 0.694, 22.512], [0.542, 9.443, 22.797], [8.263, 2.298, 20.205], [7.774, 6.051, 17.618], [5.295, 2.599, 20.606], [5.79, 2.445, 22.795], [8.361, 9.626, 20.082], [3.569, 6.708, 18.321], [2.596, 3.918, 19.284], [1.654, 4.196, 22.517], [1.98, 5.942, 24.335], [4.423, 5.945, 24.271], [8.284, 7.389, 19.048], [7.228, 9.446, 24.322], [10.851, 2.421, 20.569], [10.117, 1.057, 18.253], [9.625, 4.201, 22.312], [4.376, 4.199, 22.314], [9.668, 5.944, 24.276], [10.247, 0.001, 15.437], [1.655, 7.689, 22.515], [6.779, 9.064, 18.938], [5.789, 9.446, 22.798], [4.287, 4.464, 20.234], [0.405, 4.763, 14.472], [6.905, 7.696, 22.505], [8.186, 5.723, 14.148], [1.62, 2.726, 16.748], [7.475, 1.98, 17.242], [4.343, 7.969, 16.941], [3.465, 0.78, 16.116], [10.845, 4.253, 16.211], [10.63, 4.152, 18.525], [9.418, 1.437, 13.014], [1.392, 2.038, 12.052], [5.619, 9.211, 15.968], [4.102, 8.182, 10.405], [9.618, 2.662, 15.931], [4.58, 3.344, 15.102], [5.838, 2.109, 13.09], [4.569, 9.125, 18.576], [1.721, 7.255, 14.657], [9.021, 1.07, 16.648], [9.384, 10.336, 13.731], [7.907, 7.769, 15.583], [2.979, 1.159, 18.87], [7.858, 4.54, 18.994], [2.862, 8.837, 16.316]]}, "run_times": ["melt and quench of 2 cells with the learned potential PET-MAD, 64 runs (166 atoms): 1,967 to 9,373 s each on 4 vCPUs (AMD EPYC, Intel Xeon).", "r²SCAN relaxation, 128 runs (166 atoms): 128 to 1,095 s each on 16 vCPUs (AMD EPYC, Intel Xeon).", "HSE06 single point, 4 runs (166 atoms): 546 to 1,048 s each on 16 vCPUs (AMD EPYC, Intel Xeon)."]}